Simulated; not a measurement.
{"formula": "Ni5Pt2", "space_group": "C2/c", "property": "relaxed structure and formation energy", "method": {"name": "r²SCAN", "program": "dft", "known_error": "On magnetic metals in our tests, it missed measured formation enthalpies by 0.08 eV per atom and volumes by 2% on average. Its competing phases and elements may have used any of our builds. Put on one zero, their energies agreed within 0.13 meV per atom in nine of ten, but about one magnetic run in fifty ended in another state."}, "notes": ["A learned potential took the relaxation's first steps, and DFT finished it. No distortion of lower symmetry was looked for, except any that an order of spins or orbitals brings, so the crystal may be unstable against one.", "The values with spin–orbit coupling rest on a further run, with no atom moved and the spins started along c. All the others leave it out.", "The hull is built from a list of measured and predicted phases of these elements, in the same method. Most of those were relaxed by a learned potential and then loosely by DFT, which in a few left the potential's cell as it was.", "In our tests the cohesive energies of 22 transition metals missed by 0.4 eV per atom on average, and a compound carries its elements' errors in proportion.", "The states at the Fermi level are averaged over about 0.1 eV.", "A label such as Ni1 counts that element's sites, in the structure's order.", "The formation energy is relative to ferromagnetic fcc Ni and fcc Pt.", "r²SCAN can give a metal moments that are too large, or that the real one lacks, and can choose the wrong order."], "values": {"formation_energy_eV_per_atom": -0.041, "energy_above_hull_meV_per_atom": 54, "cohesive_energy_eV_per_atom": 4.99, "band_gap_eV": 0.0, "states_at_fermi_level_per_eV_per_atom": 1.03, "unenhanced_sommerfeld_coefficient_mJ_per_K2_per_mol_of_atoms": 2.42, "density_g_per_cm3": 13.37, "volume_Å3_per_atom": 12.13, "magnetic_order": "ferromagnetic", "kind_of_order_is_decided_in_this_method": true, "net_moment_μB_per_formula_unit": 4.65, "formation_energy_with_spin_orbit_eV_per_atom": -0.038, "band_gap_with_spin_orbit_eV": 0.0, "states_at_fermi_level_with_spin_orbit_per_eV_per_atom": 1.08, "dimensions_of_bonding": 3, "is_polar": false, "nearest_neighbours_Å": {"Ni–Ni": 2.46, "Ni–Pt": 2.51}, "neighbours": {"Ni1": "6 Pt (2 at 2.57, 2 at 2.59 and 2 at 2.60 Å) and 6 Ni (2 at 2.60 and 4 at 2.65 Å) [anticuboctahedron]", "Ni2": "8 Ni at 2.46 to 2.65 Å and 4 Pt (1 at 2.52, 2 at 2.58 and 1 at 2.73 Å) [anticuboctahedron]", "Ni3": "9 Ni at 2.46 to 2.66 Å and 3 Pt (1 at 2.51, 1 at 2.55 and 1 at 2.58 Å) [anticuboctahedron]", "Pt": "10 Ni at 2.51 to 2.73 Å and 2 Pt at 2.71 and 2.72 Å [anticuboctahedron]"}, "lowest_mixture_of_other_formulas": [{"formula": "Ni3Pt", "space_group": "Pm-3m", "share_of_atoms": 0.857, "formation_energy_eV_per_atom": -0.09, "structure_is_from": "the Materials Project"}, {"formula": "NiPt", "space_group": "P4/mmm", "share_of_atoms": 0.143, "formation_energy_eV_per_atom": -0.132, "structure_is_from": "the Materials Project"}], "energy_above_that_mixture_meV_per_atom": 54}, "structure": {"cell": {"a": 11.55, "b": 4.4, "c": 6.69, "beta": 92.36}, "sites": [["Ni", "4e", 0, 0.1723, 0.25], ["Ni", "8f", 0.1496, 0.169, 0.9605], ["Ni", "8f", 0.2156, 0.3291, 0.315], ["Pt", "8f", 0.0779, 0.3231, 0.6042]], "relaxed_in": "r²SCAN", "before_relaxation": {"source": "a calculated one from the Alexandria database", "space_group": "C2/c", "cell": {"a": 11.604, "b": 4.463, "c": 6.74, "beta": 93.1}, "sites": [["Ni", "4e", 0, 0.168, 0.25], ["Ni", "8f", 0.1487, 0.1672, 0.963], ["Ni", "8f", 0.2147, 0.3298, 0.3174], ["Pt", "8f", 0.0772, 0.3257, 0.6052]]}}, "notes_on_the_results": {"notes": ["Another structure of this formula, one from Alexandria in space group C2/m, lies 37 meV per atom below the crystal. That structure has a formation energy of −0.079 eV per atom and 12.1 Å³ per atom, and is listed with 7 atoms in its primitive cell. On its own mesh of k-points, that structure's gap is zero in r²SCAN."]}, "run_times": {"relaxation_and_ground_state": ["The learned potential PET-OMat, first guess at the structure, which DFT may not use (14 atoms): 10 s on 4 vCPUs (AMD EPYC).", "r²SCAN single point (14 atoms, 60 k-points, spin-polarised): 29 s on 4 vCPUs (AMD EPYC).", "r²SCAN single point, 31 runs: from 12 s (14 atoms, 288 k-points, light settings) to 2.4 min (28 atoms, 312 k-points, spin-polarised) on 16 vCPUs (AMD EPYC), summing to 22 min.", "r²SCAN relaxation, 3 runs (spin-polarised): from 32 s (14 atoms, 240 k-points, 6 steps) to 91 s (28 atoms, 126 k-points, 7 steps) on 16 vCPUs (AMD EPYC), summing to 3.2 min.", "r²SCAN single point (14 atoms, 288 k-points, spin-polarised, light settings): 69 s on 16 vCPUs (AMD EPYC).", "r²SCAN single point, 2 runs (14 atoms, 288 k-points, spin-polarised, light settings): 3.2 to 4.3 min each on 32 vCPUs (AMD EPYC).", "r²SCAN single point with band energies, 2 runs (14 atoms, 576 k-points, spin-polarised): 51 s (bands at 177 k-points) and 84 s (bands at 176 k-points) on 16 vCPUs (AMD EPYC).", "r²SCAN single point with density of states (14 atoms, 144 k-points, 1,152-point k-mesh for the density of states, spin-polarised): 41 s on 16 vCPUs (AMD EPYC).", "r²SCAN+SOC single point with density of states (14 atoms, 144 k-points, 1,152-point k-mesh for the density of states): 3.2 min on 16 vCPUs (AMD EPYC).", "Together these used 13 vCPU-hours."]}}